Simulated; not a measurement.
{"formula": "TiIr3Ga2", "space_group": "P4/mmm", "property": "optical response and colour of a metal", "method": {"name": "r²SCAN", "program": "dft", "known_error": "In our tests on 21 metals, its reflectance near 633 nm missed the measured one by 4 percentage points in the median, but by 19 to 28 in copper, TiN and AuAl₂, and in an earlier test by 38 in VN."}, "notes": ["The spectrum is that of independent particles, without local fields or spin–orbit coupling. The free electrons' damping isn't calculated, but taken as 0.1 eV. The transitions between bands are smeared by 0.1 eV, and their lifetimes, which would smooth peaks and dips, are left out.", "A reflectance is a flat surface's at normal incidence, and the colour is that of its mirror reflection in daylight. They and ε are means over polarisations. The film is free-standing and has that mean ε, and the sunlight is AM1.5G. The sphere is far smaller than the wavelength, and a value for a range is a mean over photon energy. The dip is the lowest clear local minimum from 390 to 750 nm, and its place is only rough.", "The lowest plasmon is taken as the first energy at which ε₁ rises through zero with an ε₂ under 2, or under 5 if that zero is sharp. The strongest peak of energy loss can lie far higher. Over 8 eV ε₁ often grazes zero, so the plasmon can be many eV wide, and another zero could have counted. Its energy hasn't been tested against measurement."], "values": {"unscreened_plasma_energy_of_free_electrons_eV": 5.47, "least_unscreened_plasma_energy_over_polarisations_eV": 5.24, "polarisation_of_plasmon_and_onset": "along c", "lowest_plasmon_eV": 20.42, "interband_onset_eV": null, "reflectance_percent": {"450 nm": 46, "550 nm": 50, "633 nm": 51, "650 nm": 52}, "permittivity_at_633_nm": {"ε1": 7.7, "ε2": 16}, "dip_in_reflectance": {"wavelength_nm": 470, "reflectance_percent": 46}, "interband_ε2": {"0.5 eV": 24, "0.75 eV": 15, "1 eV": 16, "1.25 eV": 21, "1.5 eV": 23, "2 eV": 16, "3 eV": 17, "5 eV": 11}, "colour_CIELAB": {"L*": 76, "a*": 1, "b*": 3, "C*": 3}, "sunlight_absorbed_by_an_opaque_piece_percent": 45, "daylight_through_a_10_nm_film_percent": 24, "width_of_hyperbolic_range_eV": 0.0, "absorption_of_a_small_sphere_in_water_um2_per_um3": {"400 to 700 nm": 12, "700 to 1350 nm": 5.8}, "mean_interband_ε2_from_800_to_2500_nm": 19}, "structure": {"cell": {"a": 2.926, "c": 9.941}, "sites": [["Ti", "1a", 0, 0, 0], ["Ir", "1d", 0.5, 0.5, 0.5], ["Ir", "2h", 0.5, 0.5, 0.1779], ["Ga", "2g", 0, 0, 0.3384]], "relaxed_in": "r²SCAN", "starting_structure": "a calculated one from the Alexandria database"}, "ground_state": {"method": "r²SCAN", "program": "dft", "energy_above_hull_meV_per_atom": 82, "magnetic_order": "none"}, "notes_on_the_results": {"notes": ["The free electrons' plasma energy is 5.47 eV (5.2 across c and 5.9 along c). The plasmon is given for light polarised along c, where the crystal conducts best. That polarisation's ε₁ first rises through zero at 1.11 eV, but with an ε₂ of 36 that is too damped to count as a plasmon. The lowest zero that is sharp, or has little loss, is the plasmon at 20.42 eV.", "Up to 8 eV, the mean ε₂ of the transitions between bands has local peaks of 23 at 1.4 eV and 19 at 3.5 eV. For light polarised along c, the ε₂ of the transitions between bands is already over 1 at 0.3 eV, the lowest energy that is looked at, so no onset is given. A clear window, in which it stays under 1 just above the plasmon, is looked for only where the plasmon lies under 5 eV.", "At 633 nm, by axis, ε is 15 + 18i across c and −7.3 + 12i along c. Depending on the polarisation, it reflects 47% across c and 61% along c, a contrast of 14 points.", "Between 0.5 and 5 eV, a small sphere of it in water absorbs with its most prominent peak at 1.06 eV, where its cross-section for each volume is 8.4 μm² per μm³ and ε is −2.1 + 10i for the polarisation that absorbs most. By 5 eV that cross-section has risen further, to 46. The sphere's plasmon needs ε₁ near −3.5 and a small ε₂.", "From 1.26 eV to 2.36 eV, ε₁ is negative for one polarisation and positive for another, and that is the widest of several such stretches. But to count as hyperbolic it has to be larger in size than ε₂ in both, and no such range is 0.05 eV wide. Within that stretch it comes nearest at 1.87 eV, where ε is 14 + 15i across c and −12 + 13i along c."]}, "run_times": {"this_property": ["r²SCAN single point with independent-particle optics (6 atoms, 726 k-points, 363-point k-mesh for the optics, 93 bands, k·p interpolation between the k-points): 61 s on 4 vCPUs (AMD EPYC)."]}}